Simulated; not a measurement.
{"formula": "Cu6TaNbSe8", "space_group": "F-43m", "property": "electronic permittivity and Born charges", "method": {"name": "HSE06 perturbation theory, with the ions held, on the structure from r²SCAN", "program": "dft", "known_error": "In our tests of HSE06 on 19 crystals without moments, the electronic permittivity was typically 2% from the measured one, and at worst 35% too low."}, "notes": ["The indices and the reflectance, at normal incidence, hold well below the gap and above the vibrations, and the polarisability is by Clausius and Mossotti's relation.", "Tensors have x along a and y in the plane of a and b, and a Born tensor is that of the atom at its site's listed position, with a row for each direction of the field. An element's sites are numbered in the structure's order.", "The structure's stability wasn't tested in HSE06.", "The values leave out spin–orbit coupling.", "The remaining notes are on the crystal's structure and ground state.", "r²SCAN puts Cu's and Ag's filled d levels too high, so such a compound's gap is typically 0.6 to 1.1 eV too narrow, and can close."], "caution": "Some of these results are doubtful; see the notes after them.", "values": {"electronic_permittivity": 6.09, "refractive_index": 2.47, "principal_refractive_indices": [2.469, 2.469, 2.469], "birefringence": 0.0, "reflectance_below_the_gap": 0.179, "electronic_polarisability_Å3_per_formula_unit": 54.6, "electronic_permittivity_tensor": [[6.09, 0, 0], [0, 6.09, 0], [0, 0, 6.09]], "born_charges_e": [{"site": "Cu", "mean": 0.31, "tensor": [[0.22, 0, 0], [0, 0.35, 0.03], [0, 0.03, 0.35]]}, {"site": "Ta", "mean": 1.97}, {"site": "Nb", "mean": 1.87}, {"site": "Se1", "mean": -0.73, "tensor": [[-0.73, -0.46, -0.46], [-0.46, -0.73, -0.46], [-0.46, -0.46, -0.73]]}, {"site": "Se2", "mean": -0.69, "tensor": [[-0.69, -0.47, -0.47], [-0.47, -0.69, -0.47], [-0.47, -0.47, -0.69]]}]}, "structure": {"cell": {"a": 11.33}, "sites": [["Cu", "24f", 0.2503, 0, 0], ["Ta", "4a", 0, 0, 0], ["Nb", "4b", 0.5, 0.5, 0.5], ["Se", "16e", 0.1245, 0.1245, 0.1245], ["Se", "16e", 0.6247, 0.6247, 0.6247]], "relaxed_in": "r²SCAN", "starting_structure": "a calculated one from the Materials Project"}, "ground_state": {"method": "r²SCAN", "program": "dft", "energy_above_hull_meV_per_atom": 0, "magnetic_order": "none"}, "notes_on_the_results": {"notes": ["Those differ slightly, which adds to the error of any difference between the runs, and can by itself fail a check.", "The field's first k-mesh was too coarse, so HSE06's response is from a finer one."]}, "run_times": {"this_property": ["HSE06 single point (16 atoms, 16 k-points): 47 s on 16 vCPUs (Intel Xeon).", "HSE06 DFPT permittivity and Born charges with their ground state (16 atoms, 16 k-points, 16-point k-mesh for the field's response in a reduced basis, 2×2×2 k-mesh for the exact exchange in that response): 38 min on 32 vCPUs (Intel Xeon).", "HSE06 DFPT permittivity and Born charges with their ground state (16 atoms, 4×4×4 k-mesh, further k-points of its own for the field's response): 5.4 min on 32 vCPUs (Intel Xeon).", "Together these used 23 vCPU-hours."]}}